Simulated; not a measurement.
{"formula": "SmRh3", "space_group": "P6_3/mmc", "property": "Bader charges", "method": {"name": "r²SCAN, with Bader's analysis of the density", "program": "our DFT code", "known_error": "In our tests on ten compounds of lanthanides with 4f in the core, our DFT code's charge on the lanthanide was 0.03 to 0.08 e higher than VASP's, and no other element's differed by more."}, "notes": ["Sites are numbered by element in the order of the structure's list, and are given only where an element's atoms differ by 0.05 e or more.", "A Bader charge is not an oxidation state: in a salt it's usually smaller, and in an alloy it also counts how the atoms share the space.", "Our own script averages the atoms' charges, and gives any maximum of the density on a bond between two like atoms of a non-metal or metalloid to those atoms.", "Electrons between the atoms, as in an electride, count as an atom's unless the density has a maximum there.", "The remaining notes are on the crystal's structure and ground state.", "Sm is calculated as trivalent, with its 4f electrons held in the core, so their moment and levels are left out. Its PAW file is pslibrary's, regenerated with an added f projector that was set by agreement with VASP."], "structure": {"cell": {"a": 5.258, "c": 17.47}, "sites": [["Sm", "2c", "1/3", "2/3", 0.25], ["Sm", "4f", "1/3", "2/3", 0.0421], ["Rh", "2a", 0, 0, 0], ["Rh", "2b", 0, 0, 0.25], ["Rh", "2d", "1/3", "2/3", 0.75], ["Rh", "12k", 0.1669, 0.3338, 0.6274]], "relaxed_in": "r²SCAN", "starting_structure": "a calculated one from the Materials Project"}, "values": {"mean_charges_e": {"Sm": 1.57, "Rh": -0.52}, "charges_of_unlike_sites_e": {"Sm1": 1.67, "Sm2": 1.52, "Rh1": -0.7, "Rh2": -0.32, "Rh3": -0.39, "Rh4": -0.55}, "mean_basin_volumes_Å3": {"Sm": 17.2, "Rh": 17.5}}, "ground_state": {"method": "r²SCAN", "program": "our DFT code", "energy_above_hull_meV_per_atom": 0, "magnetic_order_without_4f_moments": "none"}, "run_times": {"this_property": ["Our DFT code, r²SCAN single point with Bader charges (24 atoms, 300 k-points): 25 s on 16 vCPUs (AMD EPYC)."]}}